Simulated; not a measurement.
{"formula": "Sr3CaMg2", "space_group": "P4/mmm", "property": "Bader charges", "method": {"name": "r²SCAN, with Bader's analysis of the density", "program": "our DFT code", "known_error": "In our tests on over 100 crystals, our DFT code's and VASP's mean charges of an element differed by 0.01 e in the median, and by about 0.3 e at most, in perchlorates, where our DFT code's match a calculation with all the electrons."}, "notes": ["Sites are numbered by element in the order of the structure's list, and are given only where an element's atoms differ by 0.05 e or more.", "A Bader charge is not an oxidation state: in a salt it's usually smaller, and in an alloy it also counts how the atoms share the space.", "Our own script averages the atoms' charges, and gives any maximum of the density on a bond between two like atoms of a non-metal or metalloid to those atoms.", "Electrons between the atoms, as in an electride, count as an atom's unless the density has a maximum there."], "structure": {"cell": {"a": 4.189, "c": 14.115}, "sites": [["Sr", "1a", 0, 0, 0], ["Sr", "2g", 0, 0, 0.297], ["Ca", "1d", 0.5, 0.5, 0.5], ["Mg", "2h", 0.5, 0.5, 0.1498]], "relaxed_in": "r²SCAN", "starting_structure": "a calculated one from the Alexandria database"}, "values": {"mean_charges_e": {"Sr": 1.07, "Ca": -0.47, "Mg": -1.36}, "charges_of_unlike_sites_e": {"Sr1": 1.14, "Sr2": 1.03}, "mean_basin_volumes_Å3": {"Sr": 28.1, "Ca": 58.4, "Mg": 52.5}}, "ground_state": {"method": "r²SCAN", "program": "our DFT code", "energy_above_hull_meV_per_atom": 41, "magnetic_order": "none"}, "run_times": {"this_property": ["Our DFT code, r²SCAN single point with Bader charges (6 atoms, 392 k-points): 15 s on 4 vCPUs (AMD EPYC)."]}}